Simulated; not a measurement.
{"formula": "La3Ga5SnO14", "space_group": "P321", "property": "Mössbauer parameters", "of": {"nucleus": "119Sn"}, "method": {"name": "r²SCAN", "program": "dft", "known_error": "In our tests its isomer shifts missed 27 measured ones by 0.12 mm/s on average, and its splittings were typically a quarter off, and too large for tin(II)."}, "notes": ["The parameters are for atoms at rest. Velocities are for the γ ray of 23.87 keV. The splitting has the sign of eQVzz, for the excited level's tabulated quadrupole moment Q of −132 mb (Stone, IAEA, INDC(NDS)-0833, 2021).", "The isomer shift is against CaSnO₃ or SnO₂, from the density at the nucleus by a straight line that is fitted to the measured shifts of 27 sites. How well it ranks similar crystals hasn't been tested.", "Spin–orbit coupling is left out, which can move the gradients at and beside Sn. In our tests it moved some heavy elements' by next to nothing, and Bi's in Bi₂Se₃ by over half.", "The remaining notes are on the crystal's structure and ground state.", "The gap in r²SCAN is typically 20 to 30% too narrow, by our tests."], "structure": {"cell": {"a": 8.281, "c": 5.167}, "sites": [["La", "3e", 0.4279, 0, 0], ["Ga", "2d", "1/3", "2/3", 0.4697], ["Ga", "3f", 0.7558, 0, 0.5], ["Sn", "1a", 0, 0, 0], ["O", "2d", "1/3", "2/3", 0.8191], ["O", "6g", 0.0828, 0.2266, 0.7585], ["O", "6g", 0.147, 0.6886, 0.3049]], "relaxed_in": "r²SCAN", "starting_structure": "a measured one from the Crystallography Open Database"}, "values": {"sites": {"Sn": {"isomer_shift_mm_per_s": 0.11, "quadrupole_splitting_mm_per_s": 0.38, "Vzz_1e21_V_per_m2": -4.55, "asymmetry": 0, "Vzz_axis": "along c"}}}, "ground_state": {"method": "r²SCAN", "program": "dft", "energy_above_hull_meV_per_atom": 0, "magnetic_order": "none"}, "notes_on_the_results": {"notes": ["By Löwdin's projections, Sn's valence shell holds 0.79 s and 1.45 p electrons, of which the p orbital along the axis of Vzz holds 0.49 electrons, and the two across it 0.48 each on average. These counts move charge from anions to cations, so they compare only between sites with like neighbours, and to about 0.03 electron. In our tests an imbalance of under 0.2 electron followed the gradient poorly. In a few test crystals an s electron was worth about +3.6 mm/s of shift, and a p electron −0.4."]}, "run_times": {"this_property": ["r²SCAN single point with electric field gradients (23 atoms, 175 k-points): 34 s on 4 vCPUs (AMD EPYC).", "r²SCAN single point (23 atoms, 175 k-points): 49 s on 4 vCPUs (AMD EPYC).", "Together these used 5.5 vCPU-minutes."]}}